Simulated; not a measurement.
{"formula": "Li2Al2Te3Se", "space_group": "C2", "property": "band gap", "method": {"name": "HSE06, without phonons or spin–orbit coupling, but for the values that name the coupling", "program": "dft", "known_error": "In our tests on 150 semiconductors to which it gave 1 to 4 eV, HSE06 missed the measured gap by 0.3 eV on average, and was up to about 1 eV too narrow in ionic ones."}, "notes": ["The change that spin–orbit coupling makes to the gap is from HSE06 made self-consistent with it.", "In our tests on 16 gaps under 4 eV, HSE06 with the coupling was 0.2 eV narrower than measured on average, and it can be 1 eV narrower in an ionic crystal."], "structure": {"cell": {"a": 12.931, "b": 6.276, "c": 6.175, "beta": 117.28}, "sites": [["Li", "4c", 0.1144, 0, 0.8474], ["Al", "4c", 0.1215, 0.5286, 0.3821], ["Te", "2a", 0, 0.291, 0], ["Te", "4c", 0.2498, 0.2726, 0.7392], ["Se", "2b", 0, 0.7406, 0.5]], "relaxed_in": "r²SCAN+rVV10", "starting_structure": "a calculated one from the Open Quantum Materials Database"}, "values": {"band_gap_eV": 3.13, "gap_type": "direct", "valence_top_at": "Γ", "conduction_bottom_at": "Γ", "least_direct_gap_eV": 3.13, "band_gap_with_spin_orbit_eV": 2.93, "least_direct_gap_with_spin_orbit_eV": 2.93}, "ground_state": {"method": "r²SCAN+rVV10", "program": "dft", "energy_above_hull_meV_per_atom": 8, "band_gap_eV": 2.71, "band_gap_with_spin_orbit_eV": 2.54, "magnetic_order": "none"}, "run_times": {"this_property": ["HSE06 single point with band energies, 2 runs (8 atoms): 9 s (16 k-points, bands at 1 k-point) and 20 s (50 k-points, bands at 7 k-points) on 16 vCPUs (Intel Xeon).", "HSE06+SOC single point with band energies (8 atoms, 16 k-points, bands at 1 k-point): 61 s on 16 vCPUs (Intel Xeon).", "Together these used 24 vCPU-minutes."]}}